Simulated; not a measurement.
{"formula": "RuSi4P4", "space_group": "P1", "property": "point defect", "of": {"defect": "Se on P's site", "site": ["P", "1a", 0.3425, 0.2297, 0.7592]}, "method": {"name": "DD-RSH-CAM supercell at one k-point, with the atoms held where r²SCAN left them after a search in PBEsol, and corrected for its size", "program": "VASP 6.6.1, with our DFT code for the band gap and the permittivities, and pydefect 0.10.1 for the correction", "known_error": "Seventeen donors' levels were 0.19 eV from measured ones on average, but the six deeper than 0.1 eV were 0.4 off and the worst 1.7."}, "notes": ["VASP then ran DD-RSH-CAM on three of the defect's structures and on the perfect cell, with the atoms held. Those are the states that were stable in r²SCAN or might become so, and the hybrid hasn't tested any other charge. The valence-band top is the perfect cell's highest level, moved by r²SCAN's step from its k-point to the true top, and the gap of 2.1 eV is DD-RSH-CAM's by our DFT code. DD-RSH-CAM's share of exact exchange falls from 100% at short range to 7% at long range, which is the inverse of the crystal's electronic permittivity, and is half way between at 0.4 Å. Where a band edge is made of d levels whose shell isn't full, DD-RSH-CAM's gap can be far too wide: by 1 to 3 eV in the monoxides from MnO to NiO (Liu et al., 2020, J. Phys.: Condens. Matter 32, 015502). In our tests it is 0.7 eV too wide in TiO₂, whose shell is empty, and in LiCoO₂, whose cobalt has no moment, it is 6.5 eV where HSE06 gives 4.2.", "Only the nearest neighbours are listed, so longer bonds may be left out.", "The remaining notes are on the crystal's structure and ground state.", "The gap in r²SCAN is typically 20 to 30% too narrow, by our tests."], "structure": {"cell": {"a": 4.952, "b": 5.652, "c": 6.181, "alpha": 85.5, "beta": 68.24, "gamma": 70.65}, "sites": [["Ru", "1a", 0, 0, 0], ["Si", "1a", 0.2375, 0.3455, 0.4333], ["Si", "1a", 0.3599, 0.5967, 0.8812], ["Si", "1a", 0.6713, 0.777, 0.2267], ["Si", "1a", 0.845, 0.974, 0.6902], ["P", "1a", 0.1609, 0.0181, 0.3199], ["P", "1a", 0.3425, 0.2297, 0.7592], ["P", "1a", 0.6209, 0.4132, 0.1237], ["P", "1a", 0.7677, 0.6447, 0.5643]], "relaxed_in": "r²SCAN", "starting_structure": "a calculated one from the Materials Project"}, "values": {"host_band_gap_eV": 2.09, "stable_charges": [1, -1], "transition_levels": [{"charges": "+1/-1", "above_valence_band_eV": 1.81, "below_conduction_band_eV": 0.28}]}, "ground_state": {"method": "r²SCAN", "program": "our DFT code", "energy_above_hull_meV_per_atom": 0, "magnetic_order": "none"}, "notes_on_the_results": {"notes": ["Charges from +1 to −1 were calculated, in a supercell of 54 atoms whose images lie 9.6 Å apart. There, at one mean-value k-point, away from Γ, VASP relaxed 13 defect structures with PBEsol, and then, with r²SCAN, the best at each charge that the defect held. A relaxation stops, often at its first step in the second functional, once it is predicted to gain under 4 meV more in the first or 8 meV in the second, and that gain is counted. One that runs out of steps may have up to 50 meV left. The size correction (after Kumagai and Oba) uses a static permittivity of 15.4 to 17.8 by axis. Of three sites it is on the one that is lowest at a charge of +1, by 0.00 and 0.11 eV in PBEsol. Its other charges were started only there, and on another site its levels may differ. Of the four sites that P has, only three were calculated.", "As the Fermi level rises through the gap, the defect's charge goes from +1 to −1. (+1/−1) lies 1.81 eV above the valence-band top and 0.28 eV below the conduction-band bottom. It takes more than one electron at once (negative U), and there the charge 0 lies 0.12 eV higher.", "Counting from the valence-band top, the study from r²SCAN's energies, in HSE06's gap of 2.2 eV, has (+1/−1) at 1.93 eV. That puts (+1/−1) 0.30 eV below HSE06's conduction-band bottom.", "At a charge of +1, it has 3 Si at 2.36 to 2.48 Å and 1 Ru at 2.59 Å, where P had 3 Si at 2.26 to 2.32 Å and 1 Ru at 2.46 Å. At a charge of −1, it has 2 Si at 2.36 to 2.40 Å and 1 Ru at 2.64 Å, where P had 3 Si at 2.26 to 2.32 Å and 1 Ru at 2.46 Å (of which 1 Si is now 3.02 Å away), and one Si atom has moved 0.9 Å away from the defect's site."]}, "run_times": {"this_property": ["Our DFT code, r²SCAN DFPT permittivity and Born charges with their ground state (9 atoms, 120 k-points, further k-points of its own for the field's response): 33 s on 16 vCPUs (AMD EPYC).", "Our DFT code, RPA@r²SCAN dielectric matrix at one q-point with its ground state (9 atoms, 4 k-points, 632 empty bands, 150 eV screening cutoff): 14 s on 16 vCPUs (AMD EPYC).", "Our DFT code, DD-RSH-CAM single point (9 atoms, 75 k-points): 1.8 min on 16 vCPUs (AMD EPYC).", "Our DFT code, DD-RSH-CAM's screened stand-in single point with band energies (9 atoms, 75 k-points, bands at 9 k-points): 2.4 min on 16 vCPUs (AMD EPYC).", "Our DFT code, r²SCAN single point (9 atoms, 75 k-points): 9 s on 4 vCPUs (AMD EPYC).", "Our DFT code, HSE06 single point with band energies (9 atoms, 75 k-points, bands at 9 k-points): 2.1 min on 16 vCPUs (AMD EPYC).", "Our DFT code, r²SCAN single point with band energies (9 atoms, 150 k-points, bands at 4 k-points): 15 s on 4 vCPUs (AMD EPYC).", "Our DFT code, r²SCAN DFPT Γ-point phonons, permittivity and Born charges with their ground state (9 atoms, 120 k-points, further k-points of its own for the field's response): 59 s on 16 vCPUs (AMD EPYC).", "pydefect, finite-size charge corrections, 14 runs: 2 to 3 s each on 4 vCPUs (Intel Xeon), summing to 29 s.", "Its runs, timed or not, include those on the perfect crystal, and the semilocal search for the defect's structures."]}}